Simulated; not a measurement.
{"formula": "Ta3Mo2Mn", "space_group": "Cmmm", "property": "relaxed structure and formation energy", "method": {"name": "r²SCAN", "program": "dft", "known_error": "On alloys and other crystals with few anions or none in our tests, it missed measured formation enthalpies by 0.05 eV per atom and volumes by 1.5% on average. Its competing phases and elements may have used any of our builds. Put on one zero, their energies agreed within 0.13 meV per atom in nine of ten, but about one magnetic run in fifty ended in another state."}, "notes": ["A learned potential took the relaxation's first steps, and DFT finished it. No distortion of lower symmetry was looked for, except any that an order of spins or orbitals brings, so the crystal may be unstable against one.", "The values with spin–orbit coupling rest on a further run, with no atom moved. All the others leave it out.", "The hull is built from a list of measured and predicted phases of these elements, in the same method. Most of those were relaxed by a learned potential and then loosely by DFT, which in a few left the potential's cell as it was.", "In our tests the cohesive energies of 22 transition metals missed by 0.4 eV per atom on average, and a compound carries its elements' errors in proportion.", "The states at the Fermi level are averaged over about 0.1 eV.", "A label such as Ta1 counts that element's sites, in the structure's order.", "The formation energy is relative to bcc Ta, bcc Mo and antiferromagnetic δ-Mn (lower in r²SCAN than its usual form).", "Our list of phases has no other structure of this formula, so none was compared."], "structure": {"cell": {"a": 4.474, "b": 13.428, "c": 6.339}, "sites": [["Ta", "4k", 0, 0, 0.2544], ["Ta", "8n", 0, 0.3307, 0.2576], ["Mo", "2b", 0.5, 0, 0], ["Mo", "2c", 0.5, 0, 0.5], ["Mo", "4i", 0, 0.1669, 0], ["Mn", "4j", 0, 0.1679, 0.5]], "relaxed_in": "r²SCAN", "before_relaxation": {"source": "a calculated one from the Alexandria database", "space_group": "Cmmm", "cell": {"a": 4.493, "b": 13.498, "c": 6.375}, "sites": [["Ta", "4k", 0, 0, 0.2538], ["Ta", "8n", 0, 0.331, 0.257], ["Mo", "2b", 0.5, 0, 0], ["Mo", "2c", 0.5, 0, 0.5], ["Mo", "4i", 0, 0.1669, 0], ["Mn", "4j", 0, 0.1678, 0.5]]}}, "values": {"formation_energy_eV_per_atom": -0.127, "energy_above_hull_meV_per_atom": 49, "cohesive_energy_eV_per_atom": 6.52, "band_gap_eV": 0.0, "states_at_fermi_level_per_eV_per_atom": 0.59, "unenhanced_sommerfeld_coefficient_mJ_per_K2_per_mol_of_atoms": 1.38, "density_g_per_cm3": 13.77, "volume_Å3_per_atom": 15.87, "magnetic_order": "none", "formation_energy_with_spin_orbit_eV_per_atom": -0.136, "band_gap_with_spin_orbit_eV": 0.0, "states_at_fermi_level_with_spin_orbit_per_eV_per_atom": 0.57, "dimensions_of_bonding": 3, "is_polar": false, "nearest_neighbours_Å": {"Ta–Mn": 2.67, "Ta–Mo": 2.73}, "neighbours": {"Ta1": "6 Mo (2 at 2.73 and 4 at 2.76 Å), 2 Mn at 2.74 Å and 6 Ta (1 at 3.11, 4 at 3.19 and 1 at 3.22 Å)", "Ta2": "3 Mn (1 at 2.67 and 2 at 2.71 Å), 5 Mo (2 at 2.74, 2 at 2.77 and 1 at 2.80 Å) and 6 Ta at 3.07 to 3.27 Å", "Mo1": "8 Ta (4 at 2.76 and 4 at 2.80 Å) and 6 Mo at 3.17 Å", "Mo2": "8 Ta (4 at 2.73 and 4 at 2.74 Å), 2 Mo at 3.17 Å and 4 Mn at 3.18 Å", "Mo3": "8 Ta (2 at 2.74, 2 at 2.76 and 4 at 2.77 Å), 4 Mo (2 at 3.16 and 2 at 3.17 Å) and 2 Mn at 3.17 Å", "Mn": "8 Ta (2 at 2.67, 4 at 2.71 and 2 at 2.74 Å), 2 Mn at 3.14 Å and 4 Mo (2 at 3.17 and 2 at 3.18 Å)"}, "lowest_mixture_of_other_formulas": [{"formula": "TaMo", "space_group": "Pm-3m", "share_of_atoms": 0.667, "formation_energy_eV_per_atom": -0.199, "structure_is_from": "OQMD"}, {"formula": "TaMn", "space_group": "Pm-3m", "share_of_atoms": 0.333, "formation_energy_eV_per_atom": -0.131, "structure_is_by_analogy": true}], "energy_above_that_mixture_meV_per_atom": 49}, "notes_on_the_results": {"notes": ["No lower state came from starting with parallel or opposed spins."]}, "run_times": {"relaxation_and_ground_state": ["The learned potential PET-OMat, first guess at the structure, which DFT may not use (12 atoms): 10 s on 4 vCPUs (AMD EPYC).", "r²SCAN single point, 8 runs (12 atoms): from 15 s (162 k-points, light settings) to 45 s (162 k-points, spin-polarised, light settings) on 4 vCPUs (AMD EPYC), summing to 3.4 min.", "r²SCAN single point, 10 runs: from 12 s (12 atoms, 480 k-points) to 34 s (24 atoms, 96 k-points, spin-polarised, light settings) on 16 vCPUs (AMD EPYC), summing to 3.8 min.", "r²SCAN relaxation, 5 runs: from 10 s (12 atoms, 192 k-points, 5 steps) to 1.7 min (24 atoms, 100 k-points, spin-polarised, 9 steps) on 16 vCPUs (AMD EPYC), summing to 4.5 min.", "r²SCAN single point, 3 runs (12 atoms, spin-polarised, light settings): from 46 s to 1.7 min (both of those: 144 k-points) on 4 vCPUs (AMD EPYC), summing to 3.3 min.", "r²SCAN single point (24 atoms, 80 k-points, spin-polarised, light settings): 10 min on 16 vCPUs (AMD EPYC).", "r²SCAN single point with band energies (12 atoms, 216 k-points, bands at 214 k-points): 12 s on 16 vCPUs (AMD EPYC).", "r²SCAN single point with density of states (12 atoms, 135 k-points, 1,080-point k-mesh for the density of states): 14 s on 16 vCPUs (AMD EPYC).", "r²SCAN+SOC single point with density of states (12 atoms, 135 k-points, 1,080-point k-mesh for the density of states): 45 s on 16 vCPUs (AMD EPYC).", "Together these used 5.7 vCPU-hours."]}}